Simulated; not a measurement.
{"formula": "BaNd2ZnO5", "space_group": "I4/mcm", "property": "permittivity and refractive index", "units": {}, "notes": ["The starting structure is a measured one from the Crystallography Open Database, with 18 atoms in the primitive cell.", "Our PAW files hold the 4f electrons of Nd in the core, as those of a trivalent ion, so its 4f moments and levels are left out unless a method treats that shell by name.", "A method without structure_from relaxed the crystal itself. Its time sums all of its runs on this crystal, with any search of magnetic orders. A method with structure_from starts from that ground state, whose runs its time leaves out, and so does one with relaxed_again_from, which then relaxes the crystal by its own method. Runs on elements and free atoms, which many crystals share, are mostly left out too. Machines differ, so like runs' times can differ severalfold. K-points are counted before symmetry."], "notes_on_several_methods": [{"methods": ["B3LYP", "HSE06", "HSE06+D3", "HSEsol", "PBE0", "r²SCAN0", "r²SCANh"], "note": "The force constants come from a coarser k-mesh than usual, and are corrected by the change that r²SCAN shows between the two."}], "caution": "Some of these results are doubtful; see the notes after them.", "calculated": {"the local density approximation": [{"method": "LDA", "program": "our DFT code", "structure_from": "LDA", "calculation": "the dielectric response", "qualified_as": {"refractive index": "of the electrons alone, at long wavelengths", "birefringence": "of the electrons alone, at long wavelengths; in size"}, "caution": "Some of these results are doubtful; see the notes after them.", "values": {"static permittivity": 23.3, "electronic permittivity": 4.87, "refractive index": 2.21, "birefringence": 0.0268}, "details": {"static permittivity": "a mean over directions, with 23.6 along a and 22.7 along c of the calculated I4/mcm cell", "electronic permittivity": "a mean over directions, with 4.91 along a and 4.79 along c of the calculated I4/mcm cell", "refractive index": "a mean over directions, with 2.22 along a and 2.19 along c of the calculated I4/mcm cell"}, "vCPU_hours": 0.39, "longest_run": "Our DFT code, LDA DFPT Γ-point phonons, permittivity and Born charges with their ground state (18 atoms, 36 k-points, 144-point k-mesh for the field's response in a reduced basis): 88 s on 16 vCPUs (AMD EPYC)"}], "GGAs": [{"method": "BLYP", "program": "our DFT code", "structure_from": "BLYP", "calculation": "the dielectric response", "qualified_as": {"refractive index": "of the electrons alone, at long wavelengths", "birefringence": "of the electrons alone, at long wavelengths; in size"}, "caution": "Some of these results are doubtful; see the notes after them.", "values": {"static permittivity": 37.5, "electronic permittivity": 4.64, "refractive index": 2.15, "birefringence": 0.0169}, "details": {"static permittivity": "a mean over directions, with 39.9 along a and 32.7 along c of the calculated I4/mcm cell", "electronic permittivity": "a mean over directions, with 4.66 along a and 4.59 along c of the calculated I4/mcm cell", "refractive index": "a mean over directions, with 2.16 along a and 2.14 along c of the calculated I4/mcm cell"}, "vCPU_hours": 0.56, "longest_run": "Our DFT code, BLYP DFPT Γ-point phonons, permittivity and Born charges with their ground state (18 atoms, 32 k-points, 64-point k-mesh for the field's response in a reduced basis): 2.1 min on 16 vCPUs (AMD EPYC)"}, {"method": "PBE", "program": "our DFT code", "structure_from": "PBE", "calculation": "the dielectric response", "qualified_as": {"refractive index": "of the electrons alone, at long wavelengths", "birefringence": "of the electrons alone, at long wavelengths; in size"}, "caution": "Some of these results are doubtful; see the notes after them.", "values": {"static permittivity": 31.5, "electronic permittivity": 4.8, "refractive index": 2.19, "birefringence": 0.0193}, "details": {"static permittivity": "a mean over directions, with 32.5 along a and 29.7 along c of the calculated I4/mcm cell", "electronic permittivity": "a mean over directions, with 4.83 along a and 4.74 along c of the calculated I4/mcm cell", "refractive index": "a mean over directions, with 2.2 along a and 2.18 along c of the calculated I4/mcm cell"}, "vCPU_hours": 0.28, "longest_run": "Our DFT code, PBE DFPT Γ-point phonons, permittivity and Born charges with their ground state (18 atoms, 32 k-points, 64-point k-mesh for the field's response in a reduced basis): 63 s on 16 vCPUs (AMD EPYC)"}, {"method": "PBEsol", "program": "our DFT code", "structure_from": "PBEsol", "calculation": "the dielectric response", "qualified_as": {"refractive index": "of the electrons alone, at long wavelengths", "birefringence": "of the electrons alone, at long wavelengths; in size"}, "caution": "Some of these results are doubtful; see the notes after them.", "values": {"static permittivity": 26.2, "electronic permittivity": 4.89, "refractive index": 2.21, "birefringence": 0.0221}, "details": {"static permittivity": "a mean over directions, with 26.6 along a and 25.5 along c of the calculated I4/mcm cell", "electronic permittivity": "a mean over directions, with 4.92 along a and 4.83 along c of the calculated I4/mcm cell", "refractive index": "a mean over directions, with 2.22 along a and 2.2 along c of the calculated I4/mcm cell"}, "vCPU_hours": 0.66, "longest_run": "Our DFT code, PBEsol DFPT Γ-point phonons, permittivity and Born charges with their ground state (18 atoms, 32 k-points, 64-point k-mesh for the field's response in a reduced basis): 2.5 min on 16 vCPUs (Intel Xeon)"}, {"method": "revPBE", "program": "our DFT code", "structure_from": "revPBE", "calculation": "the dielectric response", "qualified_as": {"refractive index": "of the electrons alone, at long wavelengths", "birefringence": "of the electrons alone, at long wavelengths; in size"}, "caution": "Some of these results are doubtful; see the notes after them.", "values": {"static permittivity": 36.8, "electronic permittivity": 4.77, "refractive index": 2.18, "birefringence": 0.0179}, "details": {"static permittivity": "a mean over directions, with 38.2 along a and 34.1 along c of the calculated I4/mcm cell", "electronic permittivity": "a mean over directions, with 4.79 along a and 4.72 along c of the calculated I4/mcm cell", "refractive index": "a mean over directions, with 2.19 along a and 2.17 along c of the calculated I4/mcm cell"}, "vCPU_hours": 0.54, "longest_run": "Our DFT code, revPBE DFPT Γ-point phonons, permittivity and Born charges with their ground state (18 atoms, 32 k-points, 64-point k-mesh for the field's response in a reduced basis): 2.0 min on 16 vCPUs (AMD EPYC)"}, {"method": "RPBE", "program": "our DFT code", "structure_from": "RPBE", "calculation": "the dielectric response", "qualified_as": {"refractive index": "of the electrons alone, at long wavelengths", "birefringence": "of the electrons alone, at long wavelengths; in size"}, "caution": "Some of these results are doubtful; see the notes after them.", "values": {"static permittivity": 39.2, "electronic permittivity": 4.76, "refractive index": 2.18, "birefringence": 0.0171}, "details": {"static permittivity": "a mean over directions, with 40.9 along a and 36 along c of the calculated I4/mcm cell", "electronic permittivity": "a mean over directions, with 4.78 along a and 4.71 along c of the calculated I4/mcm cell", "refractive index": "a mean over directions, with 2.19 along a and 2.17 along c of the calculated I4/mcm cell"}, "vCPU_hours": 0.4, "longest_run": "Our DFT code, RPBE DFPT Γ-point phonons, permittivity and Born charges with their ground state (18 atoms, 32 k-points, 64-point k-mesh for the field's response in a reduced basis): 91 s on 16 vCPUs (AMD EPYC)"}], "GGAs with dispersion forces": [{"method": "PBE+D3", "program": "our DFT code", "structure_from": "PBE+D3", "calculation": "the dielectric response", "qualified_as": {"refractive index": "of the electrons alone, at long wavelengths", "birefringence": "of the electrons alone, at long wavelengths; in size"}, "caution": "Some of these results are doubtful; see the notes after them.", "values": {"static permittivity": 27.2, "electronic permittivity": 4.81, "refractive index": 2.19, "birefringence": 0.0206}, "details": {"static permittivity": "a mean over directions, with 27.9 along a and 25.9 along c of the calculated I4/mcm cell", "electronic permittivity": "a mean over directions, with 4.84 along a and 4.75 along c of the calculated I4/mcm cell", "refractive index": "a mean over directions, with 2.2 along a and 2.18 along c of the calculated I4/mcm cell"}, "vCPU_hours": 0.82, "longest_run": "Our DFT code, PBE+D3 DFPT Γ-point phonons, permittivity and Born charges with their ground state (18 atoms, 32 k-points, 64-point k-mesh for the field's response in a reduced basis): 3.1 min on 16 vCPUs (Intel Xeon)"}, {"method": "revPBE+D3", "program": "our DFT code", "structure_from": "revPBE+D3", "calculation": "the dielectric response", "qualified_as": {"refractive index": "of the electrons alone, at long wavelengths", "birefringence": "of the electrons alone, at long wavelengths; in size"}, "caution": "Some of these results are doubtful; see the notes after them.", "values": {"static permittivity": 27.3, "electronic permittivity": 4.79, "refractive index": 2.19, "birefringence": 0.0206}, "details": {"static permittivity": "a mean over directions, with 28 along a and 26 along c of the calculated I4/mcm cell", "electronic permittivity": "a mean over directions, with 4.82 along a and 4.73 along c of the calculated I4/mcm cell", "refractive index": "a mean over directions, with 2.2 along a and 2.18 along c of the calculated I4/mcm cell"}, "vCPU_hours": 0.32, "longest_run": "Our DFT code, revPBE+D3 DFPT Γ-point phonons, permittivity and Born charges with their ground state (18 atoms, 32 k-points, 64-point k-mesh for the field's response in a reduced basis): 73 s on 16 vCPUs (AMD EPYC)"}], "meta-GGAs": [{"method": "r²SCAN", "program": "our DFT code", "structure_from": "r²SCAN", "calculation": "the dielectric response", "qualified_as": {"refractive index": "of the electrons alone, at long wavelengths", "birefringence": "of the electrons alone, at long wavelengths; in size"}, "values": {"static permittivity": 24.3, "electronic permittivity": 4.44, "refractive index": 2.11, "birefringence": 0.0213}, "details": {"static permittivity": "a mean over directions, with 25 along a and 22.7 along c of the calculated I4/mcm cell", "electronic permittivity": "a mean over directions, with 4.47 along a and 4.38 along c of the calculated I4/mcm cell", "refractive index": "a mean over directions, with 2.11 along a and 2.09 along c of the calculated I4/mcm cell"}, "vCPU_hours": 1.3, "longest_run": "Our DFT code, r²SCAN DFPT Γ-point phonons, permittivity and Born charges with their ground state (18 atoms, 32 k-points, 64-point k-mesh for the field's response in a reduced basis): 5.0 min on 16 vCPUs (Intel Xeon)"}, {"method": "r²SCAN", "program": "VASP 6.6.1", "structure_from": "r²SCAN", "calculation": "the dielectric response", "qualified_as": {"refractive index": "of the electrons alone, at long wavelengths", "birefringence": "of the electrons alone, at long wavelengths; in size"}, "notes": ["VASP calculated the response to a field from finite fields, and the vibrations at Γ from displacements in r²SCAN, for the crystal as our DFT code relaxed it."], "values": {"static permittivity": 24.7, "electronic permittivity": 4.42, "refractive index": 2.1, "birefringence": 0.0241}, "details": {"static permittivity": "a mean over directions, with 25.6 along a and 22.9 along c of the calculated I4/mcm cell", "electronic permittivity": "a mean over directions, with 4.46 along a and 4.36 along c of the calculated I4/mcm cell", "refractive index": "a mean over directions, with 2.11 along a and 2.09 along c of the calculated I4/mcm cell"}}, {"method": "r²SCAN", "program": "our DFT code", "structure_from": "r²SCAN+rVV10", "calculation": "the dielectric response", "qualified_as": {"refractive index": "of the electrons alone, at long wavelengths", "birefringence": "of the electrons alone, at long wavelengths; in size"}, "values": {"electronic permittivity": 4.45, "refractive index": 2.11, "birefringence": 0.022}, "details": {"electronic permittivity": "a mean over directions, with 4.48 along a and 4.39 along c of the calculated I4/mcm cell", "refractive index": "a mean over directions, with 2.12 along a and 2.1 along c of the calculated I4/mcm cell"}, "vCPU_hours": 1.6, "longest_run": "Our DFT code, r²SCAN+rVV10 finite-difference Γ-point phonons with their ground state (18 atoms, 32 k-points): 5.0 min on 16 vCPUs (AMD EPYC)", "time_is_shared_with": ["r²SCAN+rVV10"]}, {"method": "r²SCAN", "program": "our DFT code", "structure_from": "r²SCAN+D4", "calculation": "the dielectric response", "qualified_as": {"refractive index": "of the electrons alone, at long wavelengths", "birefringence": "of the electrons alone, at long wavelengths; in size"}, "values": {"electronic permittivity": 4.45, "refractive index": 2.11, "birefringence": 0.0216}, "details": {"electronic permittivity": "a mean over directions, with 4.48 along a and 4.39 along c of the calculated I4/mcm cell", "refractive index": "a mean over directions, with 2.12 along a and 2.09 along c of the calculated I4/mcm cell"}, "vCPU_hours": 0.91, "longest_run": "Our DFT code, r²SCAN+D4 finite-difference Γ-point phonons with their ground state (18 atoms, 32 k-points): 2.2 min on 16 vCPUs (Intel Xeon)", "time_is_shared_with": ["r²SCAN+D4"]}, {"method": "r²SCAN+D3", "program": "our DFT code", "structure_from": "r²SCAN+D3", "calculation": "the dielectric response", "qualified_as": {"refractive index": "of the electrons alone, at long wavelengths", "birefringence": "of the electrons alone, at long wavelengths; in size"}, "caution": "Some of these results are doubtful; see the notes after them.", "values": {"static permittivity": 23.0, "electronic permittivity": 4.45, "refractive index": 2.11, "birefringence": 0.0218}, "details": {"static permittivity": "a mean over directions, with 23.7 along a and 21.7 along c of the calculated I4/mcm cell", "electronic permittivity": "a mean over directions, with 4.48 along a and 4.39 along c of the calculated I4/mcm cell", "refractive index": "a mean over directions, with 2.12 along a and 2.1 along c of the calculated I4/mcm cell"}, "vCPU_hours": 0.74, "longest_run": "Our DFT code, r²SCAN+D3 DFPT Γ-point phonons, permittivity and Born charges with their ground state (18 atoms, 32 k-points, 64-point k-mesh for the field's response in a reduced basis): 2.8 min on 16 vCPUs (AMD EPYC)"}, {"method": "r²SCAN+D4", "program": "our DFT code", "structure_from": "r²SCAN+D4", "calculation": "the dielectric response", "values": {"static permittivity": 23.6}, "details": {"static permittivity": "a mean over directions, with 24.3 along a and 22.2 along c of the calculated I4/mcm cell"}, "vCPU_hours": 0.91, "longest_run": "Our DFT code, r²SCAN+D4 finite-difference Γ-point phonons with their ground state (18 atoms, 32 k-points): 2.2 min on 16 vCPUs (Intel Xeon)", "time_is_shared_with": ["r²SCAN"]}, {"method": "r²SCAN+rVV10", "program": "our DFT code", "structure_from": "r²SCAN+rVV10", "calculation": "the dielectric response", "values": {"static permittivity": 22.5}, "details": {"static permittivity": "a mean over directions, with 23.2 along a and 21.3 along c of the calculated I4/mcm cell"}, "vCPU_hours": 1.6, "longest_run": "Our DFT code, r²SCAN+rVV10 finite-difference Γ-point phonons with their ground state (18 atoms, 32 k-points): 5.0 min on 16 vCPUs (AMD EPYC)", "time_is_shared_with": ["r²SCAN"]}], "hybrid functionals": [{"method": "B3LYP", "program": "our DFT code", "structure_from": "B3LYP", "calculation": "the dielectric response", "qualified_as": {"refractive index": "of the electrons alone, at long wavelengths", "birefringence": "of the electrons alone, at long wavelengths; in size"}, "values": {"static permittivity": 30.0, "electronic permittivity": 4.1, "refractive index": 2.03, "birefringence": 0.0146}, "details": {"static permittivity": "a mean over directions, with 31.5 along a and 27 along c of the calculated I4/mcm cell", "electronic permittivity": "a mean over directions, with 4.12 along a and 4.06 along c of the calculated I4/mcm cell", "refractive index": "a mean over directions, with 2.03 along a and 2.02 along c of the calculated I4/mcm cell"}, "vCPU_hours": 6.3, "longest_run": "Our DFT code, B3LYP DFPT Γ-point phonons with their ground state (18 atoms, 16 k-points): 18 min on 16 vCPUs (Intel Xeon)"}, {"method": "HSE06", "program": "our DFT code", "structure_from": "HSE06", "calculation": "the dielectric response", "qualified_as": {"refractive index": "of the electrons alone, at long wavelengths", "birefringence": "of the electrons alone, at long wavelengths; in size"}, "values": {"static permittivity": 26.3, "electronic permittivity": 4.16, "refractive index": 2.04, "birefringence": 0.0166}, "details": {"static permittivity": "a mean over directions, with 26.9 along a and 25.2 along c of the calculated I4/mcm cell", "electronic permittivity": "a mean over directions, with 4.18 along a and 4.12 along c of the calculated I4/mcm cell", "refractive index": "a mean over directions, with 2.05 along a and 2.03 along c of the calculated I4/mcm cell"}, "vCPU_hours": 4.9, "longest_run": "Our DFT code, HSE06 DFPT Γ-point phonons with their ground state (18 atoms, 16 k-points): 12 min on 16 vCPUs (AMD EPYC)"}, {"method": "HSE06+D3", "program": "our DFT code", "structure_from": "HSE06+D3", "calculation": "the dielectric response", "qualified_as": {"refractive index": "of the electrons alone, at long wavelengths", "birefringence": "of the electrons alone, at long wavelengths; in size"}, "values": {"static permittivity": 22.1, "electronic permittivity": 4.19, "refractive index": 2.05, "birefringence": 0.0185}, "details": {"static permittivity": "a mean over directions, with 22.5 along a and 21.3 along c of the calculated I4/mcm cell", "electronic permittivity": "a mean over directions, with 4.21 along a and 4.14 along c of the calculated I4/mcm cell", "refractive index": "a mean over directions, with 2.05 along a and 2.03 along c of the calculated I4/mcm cell"}, "vCPU_hours": 4.5, "longest_run": "Our DFT code, HSE06+D3 DFPT Γ-point phonons with their ground state (18 atoms, 16 k-points): 8.9 min on 16 vCPUs (AMD EPYC)"}, {"method": "HSEsol", "program": "our DFT code", "structure_from": "HSEsol", "calculation": "the dielectric response", "qualified_as": {"refractive index": "of the electrons alone, at long wavelengths", "birefringence": "of the electrons alone, at long wavelengths; in size"}, "values": {"static permittivity": 23.2, "electronic permittivity": 4.21, "refractive index": 2.05, "birefringence": 0.0181}, "details": {"static permittivity": "a mean over directions, with 23.5 along a and 22.5 along c of the calculated I4/mcm cell", "electronic permittivity": "a mean over directions, with 4.24 along a and 4.16 along c of the calculated I4/mcm cell", "refractive index": "a mean over directions, with 2.06 along a and 2.04 along c of the calculated I4/mcm cell"}, "vCPU_hours": 5.3, "longest_run": "Our DFT code, HSEsol DFPT Γ-point phonons with their ground state (18 atoms, 16 k-points): 13 min on 16 vCPUs (Intel Xeon)"}, {"method": "PBE0", "program": "our DFT code", "structure_from": "PBE0", "calculation": "the dielectric response", "qualified_as": {"refractive index": "of the electrons alone, at long wavelengths", "birefringence": "of the electrons alone, at long wavelengths; in size"}, "values": {"static permittivity": 25.8, "electronic permittivity": 4.14, "refractive index": 2.03, "birefringence": 0.016}, "details": {"static permittivity": "a mean over directions, with 26.4 along a and 24.5 along c of the calculated I4/mcm cell", "electronic permittivity": "a mean over directions, with 4.16 along a and 4.1 along c of the calculated I4/mcm cell", "refractive index": "a mean over directions, with 2.04 along a and 2.02 along c of the calculated I4/mcm cell"}, "vCPU_hours": 7.0, "longest_run": "Our DFT code, PBE0 DFPT Γ-point phonons with their ground state (18 atoms, 16 k-points): 21 min on 16 vCPUs (Intel Xeon)"}, {"method": "r²SCAN0", "program": "our DFT code", "structure_from": "r²SCAN0", "calculation": "the dielectric response", "qualified_as": {"refractive index": "of the electrons alone, at long wavelengths", "birefringence": "of the electrons alone, at long wavelengths; in size"}, "values": {"static permittivity": 22.2, "electronic permittivity": 3.97, "refractive index": 1.99, "birefringence": 0.017}, "details": {"static permittivity": "a mean over directions, with 22.8 along a and 20.9 along c of the calculated I4/mcm cell", "electronic permittivity": "a mean over directions, with 4 along a and 3.93 along c of the calculated I4/mcm cell", "refractive index": "a mean over directions, with 2 along a and 1.98 along c of the calculated I4/mcm cell"}, "vCPU_hours": 5.5, "longest_run": "Our DFT code, r²SCAN0 DFPT Γ-point phonons with their ground state (18 atoms, 16 k-points): 9.9 min on 16 vCPUs (AMD EPYC)"}, {"method": "r²SCANh", "program": "our DFT code", "structure_from": "r²SCANh", "calculation": "the dielectric response", "qualified_as": {"refractive index": "of the electrons alone, at long wavelengths", "birefringence": "of the electrons alone, at long wavelengths; in size"}, "values": {"static permittivity": 23.3, "electronic permittivity": 4.21, "refractive index": 2.05, "birefringence": 0.0198}, "details": {"static permittivity": "a mean over directions, with 24 along a and 21.9 along c of the calculated I4/mcm cell", "electronic permittivity": "a mean over directions, with 4.23 along a and 4.15 along c of the calculated I4/mcm cell", "refractive index": "a mean over directions, with 2.06 along a and 2.04 along c of the calculated I4/mcm cell"}, "vCPU_hours": 4.9, "longest_run": "Our DFT code, r²SCANh DFPT Γ-point phonons with their ground state (18 atoms, 16 k-points): 11 min on 16 vCPUs (AMD EPYC)"}]}, "notes_on_the_results": {"notes_on_several_methods": [{"methods": ["LDA", "BLYP", "PBE", "PBEsol", "revPBE", "RPBE", "PBE+D3", "revPBE+D3", "r²SCAN in our DFT code, on the structure from r²SCAN", "r²SCAN+D3"], "note": "The k-mesh may be coarse for the vibrations. It wasn't refined further, since a small error in their forces would change the static permittivity by under 4%."}]}}